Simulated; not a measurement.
{"formula": "CoTe2", "space_group": "Pa-3", "property": "magnetic ground state among collinear orders", "method": {"name": "r²SCAN", "program": "dft", "known_error": "On metals of V to Ni other than oxides and halides in our tests, it told rightly whether a magnet has a net moment or is an antiferromagnet in 82 of 96, made strong magnets' net moments 14% too large on average, and gave moments to 13 of 22 that have no magnetic order. Its competing phases and elements may have used one too. Put on one zero, their energies agreed within 0.13 meV per atom in nine of ten, but about one magnetic run in fifty ended in another state."}, "notes": ["The moments are spins alone, and a site's is that within a sphere whose radius is about 0.4 of its atom's shortest bond.", "The values with spin–orbit coupling rest on a further run, with no atom moved and the spins started along c. All the others leave it out.", "The polarisation is averaged over about 0.1 eV.", "Moments that are too large can reverse the polarisation's sign, as they do in iron.", "A real form can lie above another if it is made at high pressure or temperature. DFT can also misrank two forms, as r²SCAN puts rutile above anatase, and hcp Co above bcc.", "In our tests r²SCAN made most magnetic metals' net moments too large, a few by over half. A weak moment can be several times too large, and even a large one may not be real."], "caution": "Some of these results are doubtful; see the notes after them.", "structure": {"cell": {"a": 6.376}, "sites": [["Co", "4a", 0, 0, 0], ["Te", "8c", 0.3704, 0.3704, 0.3704]], "relaxed_in": "r²SCAN", "starting_structure": "a calculated one from the Materials Project"}, "values": {"magnetic_order": "ferromagnetic", "kind_of_order_is_decided_in_this_method": true, "net_moment_μB_per_formula_unit": 0.97, "magnetisation_T": 0.18, "site_moments_μB": {"Co": 1.13, "Te": -0.04}, "spin_polarisation_at_fermi_level_percent": 86, "with_spin_orbit": {"sizes_of_spin_moments_μB": {"Co": 1.13}, "net_spin_moment_μB_per_formula_unit": 0.97}, "without_it_on_the_same_k_points": {"sizes_of_spin_moments_μB": {"Co": 1.13}, "net_spin_moment_μB_per_formula_unit": 0.97}, "list_of_orders": [{"order": "parallel spins", "energy_meV_per_magnetic_atom": 0}, {"order": "spins opposed in 1/4 of the Co–Co pairs at 4.51 Å and half at 6.38 Å", "energy_meV_per_magnetic_atom": 46}, {"order": "spins opposed in 1/3 of the Co–Co pairs at 4.51 Å and 1/3 at 6.38 Å", "energy_meV_per_magnetic_atom": 57}, {"order": "spins opposed in half of the Co–Co pairs at 4.51 Å and 2/3 at 6.38 Å", "energy_meV_per_magnetic_atom": 83}]}, "ground_state": {"method": "r²SCAN", "program": "dft", "energy_above_hull_meV_per_atom": 22}, "notes_on_the_results": {"notes": ["By their coarse meshes of k-points, the list's energies can be several meV off.", "The crystal lies 22 meV per atom above another structure of this formula, a measured one (COD 1011357) in space group Pnnm.", "This is the lowest state found from 13 collinear starts. The list's distances and energies, per Co, are from rougher runs with fewer k-points, on the structure relaxed from parallel spins. With the two compared states relaxed and with the full k-points, the best other state of short period (spins opposed in 2/3 of the pairs at 4.51 Å and none at 6.38 Å) lies 119 meV per Co higher. An order that turns over less often, as with two layers up and two down, lies closer to parallel spins, at +44 meV per Co with the full k-points, but isn't counted as the best other state. At least one more order whose period is longer than the shortest in its direction lies closer too, and isn't counted either. The list leaves out further states, from +93 up."]}}